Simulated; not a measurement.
{"formula": "Li4FeNbO6", "space_group": "C2", "property": "relaxed structure and formation energy", "method": {"name": "r²SCAN+U (U = 2.5 eV on Fe)", "program": "dft", "known_error": "On oxides and halides with a U in our tests, it missed measured formation enthalpies by 0.03 eV per atom and volumes by 1% on average. Its competing phases and elements may have used any of our builds. Put on one zero, their energies agreed within 0.13 meV per atom in nine of ten, but about one magnetic run in fifty ended in another state."}, "notes": ["A learned potential took the relaxation's first steps, and DFT finished it. No distortion of lower symmetry was looked for, except any that an order of spins or orbitals brings, so the crystal may be unstable against one.", "The hull is built from a list of measured and predicted phases of these elements, in the same method. Most of those were relaxed by a learned potential and then loosely by DFT, which in a few left the potential's cell as it was.", "The energies of the metals with a U, and of O₂, F₂ and Cl₂, each have a shift that is fitted to measured formation enthalpies.", "A label such as Li1 counts that element's sites, in the structure's order.", "The formation energy is relative to bcc Li, Fe's fitted energy, bcc Nb and O₂'s fitted energy.", "Our list of phases has no other structure of this formula, so none was compared.", "Its gap is called direct or indirect in the zone of the magnetic cell, which is twice as large as the crystal's primitive cell and folds its bands.", "In our tests on oxides, the gap in r²SCAN with a U missed measured ones by 0.5 eV on average, and was about as often too wide as too narrow.", "r²SCAN+U can choose the wrong magnetic order, or give one to a crystal that really has none."], "structure": {"cell": {"a": 5.153, "b": 8.897, "c": 5.128, "beta": 109.81}, "sites": [["Li", "2a", 0, 0, 0], ["Li", "2a", 0, 0.3173, 0], ["Li", "2a", 0, 0.6701, 0], ["Li", "2b", 0, 0.1605, 0.5], ["Fe", "2b", 0, 0.8288, 0.5], ["Nb", "2b", 0, 0.494, 0.5], ["O", "4c", 0.2257, 0.6587, 0.7358], ["O", "4c", 0.2424, 0.4867, 0.2703], ["O", "4c", 0.2501, 0.8386, 0.2673]], "relaxed_in": "r²SCAN+U (U = 2.5 eV on Fe)", "before_relaxation": {"source": "a calculated one from the Open Quantum Materials Database", "space_group": "C2", "cell": {"a": 5.124, "b": 8.853, "c": 5.105, "beta": 109.72}, "sites": [["Li", "2a", 0, 0, 0], ["Li", "2a", 0, 0.3164, 0], ["Li", "2a", 0, 0.6677, 0], ["Li", "2b", 0, 0.1604, 0.5], ["Fe", "2b", 0, 0.8283, 0.5], ["Nb", "2b", 0, 0.4933, 0.5], ["O", "4c", 0.2306, 0.6601, 0.738], ["O", "4c", 0.2455, 0.4874, 0.2652], ["O", "4c", 0.2485, 0.8355, 0.2642]]}}, "values": {"formation_energy_eV_per_atom": -2.424, "energy_above_hull_meV_per_atom": 27, "band_gap_eV": 2.73, "gap_is_direct": false, "least_direct_gap_eV": 2.8, "density_g_per_cm3": 4.09, "volume_Å3_per_atom": 9.22, "magnetic_order": "antiferromagnetic", "kind_of_order_is_decided_in_this_method": true, "net_moment_μB_per_formula_unit": 0.0, "dimensions_of_bonding": 3, "is_polar": true, "nearest_neighbours_Å": {"Nb–O": 1.99, "Fe–O": 2.02, "Li–O": 2.07}, "neighbours": {"Li1, Li2, Li3 and Li4": "6 O at 2.07 to 2.23 Å [LiO₆ octahedron, angles 83 to 97°]", "Fe": "6 O (2 at 2.02, 2 at 2.03 and 2 at 2.04 Å) [FeO₆ octahedron, angles 84 to 93°]", "Nb": "6 O (4 at 1.99 and 2 at 2.00 Å) [NbO₆ octahedron, angles 86 to 92°]", "O1, O2 and O3": "1 Nb at 1.99 to 2.00 Å, 1 Fe at 2.02 to 2.04 Å and 4 Li at 2.07 to 2.23 Å"}, "shortest_distances_of_other_pairs_Å": {"Li–Li": 2.82, "Li–Fe": 2.93, "Li–Nb": 2.96, "Fe–Nb": 2.97}, "lowest_mixture_of_other_formulas": [{"formula": "Li3NbO4", "space_group": "I-43m", "share_of_atoms": 0.667, "formation_energy_eV_per_atom": -2.702, "structure_is_from": "the Materials Project"}, {"formula": "LiFeO2", "space_group": "I4_1/amd", "share_of_atoms": 0.333, "formation_energy_eV_per_atom": -1.949, "structure_is_from": "the Materials Project"}], "energy_above_that_mixture_meV_per_atom": 27}, "notes_on_the_results": {"notes": ["Through their 6 O, Li1 to Li3 each share edges with 8 Li, 2 Fe and 2 Nb, and corners with 2 Li (Li–O–Li 173 to 174°), 2 Fe and 2 Nb. Through its 6 O, Li4 shares edges with 6 Li, 3 Fe and 3 Nb, and corners with 6 Li (Li–O–Li 173 to 174°). Through its 6 O, Fe shares edges with 9 Li and 3 Nb, and corners with 6 Li. Through its 6 O, Nb shares edges with 9 Li and 3 Fe, and corners with 6 Li.", "Occupations of the d shells' natural orbitals, out of 1 for each spin, with U = 2.5 eV on Fe: Fe, majority 1.00 × 3, 0.99 × 2 and minority 0.27 × 2, 0.10 × 2, 0.09."]}, "run_times": {"relaxation_and_ground_state": ["The learned potential PET-OMat, first guess at the structure, which DFT may not use (12 atoms): 8 s on 4 vCPUs (AMD EPYC).", "r²SCAN+U single point, 7 runs: from 12 s (12 atoms, 4×4×4 k-mesh, spin-polarised, light settings) to 38 s (12 atoms, 100 k-points, spin-polarised) on 4 vCPUs (Intel Xeon), summing to 2.7 min.", "r²SCAN+U single point, 5 runs (spin-polarised): from 9 s (24 atoms, 32 k-points, light settings) to 42 s (24 atoms, 180 k-points) on 16 vCPUs (Intel Xeon), summing to 98 s.", "r²SCAN+U relaxation, 2 runs (12 atoms, 100 k-points, spin-polarised, 7 steps): 10 to 16 s each on 16 vCPUs (Intel Xeon).", "r²SCAN+U search for the lowest filling of the orbitals (12 atoms, 3×3×3 k-mesh, spin-polarised, light settings): 2.5 min on 4 vCPUs (Intel Xeon).", "r²SCAN+U single point with band energies, 3 runs (24 atoms, 180 k-points, spin-polarised): from 41 s (bands at 25 k-points) to 71 s (bands at 133 k-points) on 16 vCPUs (Intel Xeon), summing to 2.6 min.", "Together these used 96 vCPU-minutes."]}}